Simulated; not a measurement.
{"formula": "C7H10N2", "space_group": "P2_1/c", "property": "point defect", "of": {"defect": "N vacancy", "site": ["N", "4e", 0.3414, 0.1824, 0.4266]}, "method": {"name": "r²SCAN+rVV10 supercell at one k-point, searched from several starting structures in PBEsol, corrected for its size, and set against HSE06's band edges", "program": "VASP 6.6.1, with our DFT code for the band edges and the permittivity, and pydefect 0.10.1 for the correction", "known_error": "Seven anion vacancies' levels were 0.6 eV from measured ones on average; formation energies were 0.5 eV off for Schottky and Frenkel pairs, nearly all in halides, and a like calculation of neutral oxygen vacancies was 0.8 eV off."}, "notes": ["Charges from +3 to −3 were calculated, in a supercell of 152 atoms whose images lie 10.7 Å apart. There, at one mean-value k-point, away from Γ, VASP relaxed 23 defect structures with PBEsol, and then, with r²SCAN+rVV10, the best at each charge that the defect held. A relaxation stops, often at its first step in the second functional, once it is predicted to gain under 4 meV more in the first or 8 meV in the second, and that gain is counted. One that runs out of steps may have up to 50 meV left. The size correction (after Kumagai and Oba) uses a static permittivity of 2.9 to 3.8 by axis. Of two sites it is on the one that is lowest at a charge of +1, by 0.08 eV in PBEsol. Its other charges were started only there, and on another site its levels may differ.", "Only the nearest neighbours are listed, so longer bonds may be left out.", "The remaining notes are on the crystal's structure and ground state.", "In a crystal of molecules, the gap in r²SCAN+rVV10 was typically 35 to 45% narrower than by G₀W₀ in our tests."], "caution": "Some of these results are doubtful; see the notes after them.", "values": {"stable_charges": null, "transition_levels": null, "formation_energy_with_fermi_level_at_valence_band_top_eV": null, "formation_energy_with_fermi_level_in_mid_gap_eV": null}, "structure": {"cell": {"a": 11.506, "b": 7.467, "c": 7.603, "beta": 89.79}, "sites": [["C", "4e", 0.0984, 0.1721, 0.3302], ["C", "4e", 0.1572, 0.5563, 0.6036], ["C", "4e", 0.1883, 0.0594, 0.2398], ["C", "4e", 0.2391, 0.6629, 0.5196], ["C", "4e", 0.3046, 0.0664, 0.2939], ["C", "4e", 0.3546, 0.6537, 0.5717], ["C", "4e", 0.3886, 0.5401, 0.7077], ["H", "4e", 0.0128, 0.1514, 0.2725], ["H", "4e", 0.0668, 0.5631, 0.5649], ["H", "4e", 0.0918, 0.1404, 0.4708], ["H", "4e", 0.1188, 0.1848, 0.8219], ["H", "4e", 0.2141, 0.7507, 0.4128], ["H", "4e", 0.2768, 0.2417, 0.4961], ["H", "4e", 0.42, 0.7313, 0.5022], ["H", "4e", 0.4022, 0.1302, 0.5095], ["H", "4e", 0.4397, 0.0987, 0.8167], ["H", "4e", 0.4671, 0.5905, 0.208], ["N", "4e", 0.3414, 0.1824, 0.4266], ["N", "4e", 0.504, 0.5351, 0.7665]], "relaxed_in": "r²SCAN+rVV10", "starting_structure": "a measured one from the Crystallography Open Database"}, "ground_state": {"method": "r²SCAN+rVV10", "program": "our DFT code", "energy_above_hull_meV_per_atom": 105, "magnetic_order": "none"}, "notes_on_the_results": {"notes": ["The band edges are HSE06's, by our DFT code, 4.3 eV apart. Aligned by the mean electrostatic potential, HSE06's valence-band top lies 0.40 eV below r²SCAN+rVV10's, and its conduction-band bottom 0.37 eV above r²SCAN+rVV10's, whose gap is 3.53 eV with the supercell's settings. Unless it is said below, a deep level stays put while those edges move, so its depth changes by that edge's shift.", "The defect's levels aren't settled, since at a charge of −3 a run didn't finish or didn't settle.", "The study goes on without counting those runs of the defect, so none of the numbers below is settled. That leaves no calculated state at a charge of −3, though one there may be stable. It may lie far lower, so any formation energy below may be far too high, and any charge beyond those that were calculated is a guess. As the Fermi level rises through the gap, the defect's charge goes from +1 to −1. (+1/−1) lies 2.24 eV above the valence-band top and 2.06 eV below the conduction-band bottom. It takes more than one electron at once (negative U), and there the charge 0 lies 0.31 eV higher. A missing state could only deepen the donor level.", "At a charge of +1, one H atom nearby moves 1.3 Å away from the site, and then has 1 N at 1.03 Å, while one other H atom moves 1.0 Å towards the site, and 4 atoms have between them formed 1 H–N bond of 1.03 Å and 1 C–H bond of 1.09 Å. At a charge of −1, one H atom nearby moves 2.8 Å away from the site, and then has 1 H at 0.75 Å, while 2 other H atoms move 1.9 to 2.6 Å, and 4 atoms have between them formed 1 H–H bond of 0.75 Å and 1 C–H bond of 1.09 Å.", "Formation energy, not settled: 1.81 eV with the Fermi level in mid-gap (−0.34 eV at the valence-band top and −0.15 eV at the conduction-band bottom), with a chemical potential, counted from the element at 0 K, of −0.49 eV for N, in equilibrium with elemental C, solid CH₄ from the Materials Project and solid NH₃ from the Materials Project. By these energies the crystal can't form from H₂ and N₂ at 1000 K and 1 bar (−0.71 eV for H and −1.03 eV for N), so, of the growths that its competing phases allow, the one that needs the least of those gases is taken, whether or not it is the best. Where the energy is below zero, the defect would form until it had moved the Fermi level. These energies put the crystal 105 meV per atom above its competing phases of other formulas, so it is taken as level with them, which narrows the chemical potentials' range or fixes them.", "At a charge of 0 the defect can capture an electron from the conduction-band bottom, which frees 2.37 eV. Its luminescence isn't settled, since its levels aren't, so these numbers are only for information. The atoms then move, by 1.5 amu^½ Å in mass-weighted distance, and give 0.29 eV to phonons, so the emission peaks at 2.08 eV. Of that relaxation, 0.07 eV is the correction for the cell's size, mostly for the ions' polarisation beyond it. The motion and its forces are only those within the cell. By the forces that set off that motion, the phonons' mean energy is 127 meV, and so the Huang–Rhys factor is 2.3. That makes the band 0.45 eV wide at half its height in the cold, and 0.45 eV at 300 K. The two states' parabolas cross 3.8 eV up, which is the classical barrier to capture without light. Any error in HSE06's gap passes into these energies. This capture is at the level (0/−1), 1.93 eV above the valence-band top and 2.37 eV below the conduction-band bottom. That isn't among the levels above, since the state at a charge of 0 misses being stable by 0.31 eV where it comes nearest. In that state, with one unpaired electron and 48% of the atoms' spin on one N and one C, one H atom nearby moves 2.8 Å away from the site, and then has 1 H at 0.75 Å, while 2 other H atoms move 2.0 to 2.5 Å, and 4 atoms have between them formed 1 H–H bond of 0.75 Å and 1 C–H bond of 1.09 Å.", "At a charge of −3 at least one starting structure didn't settle, or rearranged the whole cell, and is left out.", "The remaining notes are on the crystal's structure and ground state.", "Its volume ends 8% smaller than in the measured structure from which it began. The calculation leaves out thermal and zero-point expansion."]}, "run_times": {"this_property": ["Our DFT code, r²SCAN single point, 2 runs (76 atoms): 11 s (18 k-points) and 16 s (75 k-points) on 16 vCPUs.", "Our DFT code, r²SCAN single point with band energies, 3 runs (76 atoms): from 22 s (32 k-points, bands at 4 k-points) to 40 s (18 k-points, bands at 67 k-points) on 16 vCPUs (Intel Xeon), summing to 86 s.", "Our DFT code, HSE06 single point with band energies (76 atoms, 8 k-points, bands at 2 k-points): 3.9 min on 16 vCPUs (Intel Xeon).", "Our DFT code, r²SCAN DFPT Γ-point phonons, permittivity and Born charges with their ground state (76 atoms, 18 k-points, further k-points of its own for the field's response): 2.0 min on 16 vCPUs (AMD EPYC).", "pydefect, finite-size charge corrections, 30 runs: 2 to 3 s each on 4 vCPUs, summing to 67 s.", "Its runs, timed or not, include those on the perfect crystal, and any on an element, but not those behind its hull of competing phases."]}}